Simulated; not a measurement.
{"formula": "TiFeGa", "space_group": "P-62m", "property": "altermagnetism and spin splitting", "method": {"name": "r²SCAN", "program": "dft", "known_error": "Its classing of a given order agreed with a second analysis for all 137 antiferromagnets in our tests, so it is as sure as the calculated order and structure."}, "notes": ["These values belong to the calculated collinear order, which may well not be the real one, and another order would have others.", "The remaining notes are on the crystal's structure and ground state.", "r²SCAN puts the magnetic metals Cr, Fe and Co too low in energy beside many of their compounds, so one that has been made can seem unstable, most of all where that element is among its competing phases.", "r²SCAN can give a metal moments that are too large, or that the real one lacks, and can choose the wrong order."], "caution": "The crystal's structure or ground state is in some doubt; see the notes after the results.", "structure": {"cell": {"a": 7.263, "c": 2.779}, "sites": [["Ti", "3f", 0.3646, 0, 0], ["Fe", "1a", 0, 0, 0], ["Fe", "2d", "1/3", "2/3", 0.5], ["Ga", "3g", 0.6993, 0, 0.5]], "relaxed_in": "r²SCAN", "starting_structure": "a calculated one from the Alexandria database"}, "values": {"is_altermagnet": false, "largest_spin_moment_within_a_sphere_μB": 2.46}, "ground_state": {"method": "r²SCAN", "program": "dft", "energy_above_hull_meV_per_atom": 114, "magnetic_order": "antiferromagnetic", "kind_of_order_is_decided_in_this_method": false}, "notes_on_the_results": {"notes": ["In the calculated order, spins are parallel out to 2.78 Å, and opposed in 2/3 of the Fe2–Fe2 pairs at 4.19 Å and in 1/3 of the Fe1–Fe2 pairs at 4.42 Å. An element's sites are numbered as they come in the structure. The real crystal's pattern can be another.", "It isn't an altermagnet, since a translation takes one spin's atoms to the other's, which makes the two spins' bands the same at every k-point. None of the orders that were searched is one.", "The remaining notes are on the crystal's structure and ground state.", "The magnetic order is undecided, since the lowest states are too close to rank with confidence.", "In its magnetic order, a distortion strains the crystal by up to 0.4% and shifts atoms by up to 0.06 Å, which is averaged out in the structure that is given."]}}